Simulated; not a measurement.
{"fragment": "SiH4", "formula": "SiH4", "covered_by": "Si*, 25 in the cell, or 15.8 a nm²", "face": "PtSi(011)", "about": "Part of a network of reactions for the thermal atomic layer deposition of PtSi on itself. The slab was cut from the crystal at rev-vdW-DF2's lattice (a = 5.657, b = 3.626, c = 5.967 Å), and is 8.2 Å thick, with its lowest 50% of atoms held and Si outermost. In rev-vdW-DF2 it had the lowest surface energy of 37 endings of 9 low-index faces that aren't polar, each in its smallest cell, at chemical potentials midway between those of the film's equilibria with its two neighbouring solids. In rev-vdW-DF2's tests of this slab with Cl, CO and an adatom, a finer k-mesh than the energies' moved an energy of adsorption by up to 0.02 eV (1.4%), and more held layers by 0.11 eV (9.7%), where the percentages are of those energies' mean size.", "method": "Plane-wave PAW DFT in our DFT code. rev-vdW-DF2 made the structures and vibrations, from starts that learned potentials proposed, and r²SCAN+rVV10, optB88-vdW and RPBE are single points on those structures. optB88-vdW is close kin to rev-vdW-DF2, so their agreement shows little. RPBE has no dispersion, so it binds large fragments too weakly, to the slab and to each other. A star marks what is adsorbed. Energies are electronic, with no zero-point energy unless they say so. PET-MAD ran with D3 dispersion. The slab is Pt48Si48, with its lowest 48 atoms held, in a cell of 1.58 nm² by 27.5 Å, with a dipole correction. Its k-mesh is 2×2 shifted for structures and 2×2 shifted for energies, which are extrapolated from a Gaussian smearing of 0.2 eV. Each energy had a search for lower electronic states. rev-vdW-DF2's also tested for a magnet, and the other methods have spin only where it found one. In a bond or a structure the slab's atoms are marked (s) and the layer's (l), and z is from the slab's highest atom under the layer alone. Atoms count as bonded within 1.22 times the sum of their covalent radii plus 0.1 Å, and hollows of different stacking aren't told apart. Wavenumbers are with the slab held still, so by the reduced mass the stretch of a bond to one of its atoms is too low, by up to about half where that atom is much the lighter. The layer is held still too, so the stretch of a heavy atom's bond to one of its light atoms can be several times too low. The layer serves as the surface. Its atoms stay near their places in the lowest arrangement found in which all touch the slab, and none of the slab's moves by over about 1.8 Å. Each energy is taken against that layer alone. Whatever the equation names is added to the whole layer. Whether such a layer would form, or last at a process's temperature, isn't tested here.", "the_layer_alone_in_rev-vdW-DF2": {"copies_by_their_bonds": {"Si to 1 Pt and 1 Si": 13, "Si to 1 Si": 7, "Si to 1 Pt and 2 Si": 2, "Si to 2 Pt and 1 Si": 2, "no bond to the slab": 1}, "contacts_of_bonding_length_between_copies": {"Si–Si": 39}, "it_rebuilds_the_face": "It moves atoms of the slab by up to about 0.8 Å."}, "known_errors": ["Against 9 binding energies of H, O and small molecules on Ru, Rh and Ir, derived from measurements, the mean absolute error was 0.33 eV (29% of the mean size) in rev-vdW-DF2, 0.49 (43%) in r²SCAN+rVV10, 0.33 (29%) in optB88-vdW and 0.29 (25%) in RPBE. In rev-vdW-DF2, all of them were too strong. RPBE's error is mostly that of NH₃ and two alkanes, which it binds too weakly or not at all. In rev-vdW-DF2, 7 differences between them of over 0.2 eV (0.61 on average) were 25% off, and 100% had the right sign. So rev-vdW-DF2 missed our pass mark (0.2 eV and 25%, with differences under 50% off and 85% right in sign). Trends between faces are barely tested. No measured case had a halogen, a precursor or a large ligand, or was on Mo or a compound.", "That check is of clean faces. Among spectators only two values were checked, water's binding among O on Ru and CO's barrier to burning among O on Rh (with 0.44 of a layer, against the measured 0.5), and the mean absolute error was 0.18 eV (20% of the mean size) in rev-vdW-DF2, 0.33 (37%) in r²SCAN+rVV10, 0.18 (21%) in optB88-vdW and 0.27 (30%) in RPBE. These are too few for a pass.", "A lower arrangement may exist. A fragment that is no step's reactant has seldom had such a start.", "Of 161 random states and tops on covered faces, a search twice as long from another seed found one lower by over 0.1 eV for 29 (18%), by 1.12 eV at most, and only a higher one for 25. It found one for 1 of the 2 that had none.", "In 14 random cases with no spin in the narrower cells, VASP's r²SCAN+rVV10 gave the saddles' heights over their two ends within 0.008 eV of this program's on average (1.0% of their mean size), and 0.04 eV at worst."], "search": "The learned potential PET-MAD relaxed 32 starts, and then 16 changes to the lowest. The starts brought the free molecule down onto the layer, so a lower form may lie behind a barrier. Another learned potential relaxed the lowest again, with more starts. DFT relaxed 5 of the proposed structures.", "reaction": "SiH4(g) → SiH4*", "its_energy_eV": {"covered": {"rev-vdW-DF2": -0.26, "r²SCAN+rVV10": -0.26, "optB88-vdW": -0.31, "RPBE": 0.13, "range": "0.44 eV, 183% of their mean size (0.05 eV without RPBE)", "signs": "differ, but only by RPBE's"}, "clean": {"rev-vdW-DF2": -0.22, "r²SCAN+rVV10": -0.24, "optB88-vdW": -0.28, "RPBE": 0.13}}, "rise_from_the_clean_face_eV": {"rev-vdW-DF2": -0.04, "r²SCAN+rVV10": -0.02, "optB88-vdW": -0.04, "RPBE": 0.01, "range": "0.05 eV, of values near zero (0.02 eV without RPBE)", "signs": "too near zero to tell"}, "in_rev-vdW-DF2": {"bonded": "no bond to the slab", "bonded_on_the_clean_face": "no bond to the slab", "bonds_to_the_slab_Å": "none, and the nearest contact is 3.04 Å", "own_bonds_Å": {"Si1–H2": 1.5, "Si1–H3": 1.49, "Si1–H4": 1.49, "Si1–H5": 1.49}, "bader_charge_e": -0.02, "bader_charges_e": {"Si1": 2.61, "H2": -0.67, "H3": -0.65, "H4": -0.66, "H5": -0.66}, "work_function_eV": {"the_layer_alone": 4.58, "with_it": 4.54}, "wavenumbers_cm-1": "38 47 68 125 133 164 863 872 878 934 936 2143 2150 2170 2177", "structure_Å": "Si1 0.00 0.00 5.14; H2 0.02 1.20 4.24; H3 -1.24 0.02 5.96; H4 1.20 0.03 6.02; H5 0.02 -1.24 4.30"}, "run_times": ["a search for a fragment's layers with the learned potential PET-MAD (124 atoms): 2,722 s on 16 vCPUs (AMD EPYC).", "anneals by molecular dynamics, and relaxations with a learned potential, and not DFT (121 atoms): 119 s on one shared H100.", "relaxations with a learned potential, and not DFT, 2 runs (121 to 126 atoms): 1 to 10 s each on one shared H100.", "rev-vdW-DF2 relaxation of a slab in our DFT code, 9 runs (121 to 126 atoms): 138 to 1,296 s each on 16 vCPUs (AMD EPYC, Intel Xeon).", "rev-vdW-DF2 single point on a slab in our DFT code, with a search for lower electronic states, 4 runs (121 to 126 atoms): 43 to 455 s each on 16 vCPUs (AMD EPYC, Intel Xeon).", "a search for a fragment's poses with the learned potential PET-MAD (126 atoms): 257 s on 16 vCPUs (AMD EPYC).", "r²SCAN+rVV10 single point on a slab in our DFT code, with a search for lower electronic states, 2 runs (121 to 126 atoms): 258 to 398 s each on 16 vCPUs (Intel Xeon).", "optB88-vdW single point on a slab in our DFT code, with a search for lower electronic states, 2 runs (121 to 126 atoms): 41 to 70 s each on 16 vCPUs (AMD EPYC, Intel Xeon).", "RPBE single point on a slab in our DFT code, with a search for lower electronic states, 2 runs (121 to 126 atoms): 38 to 62 s each on 16 vCPUs (AMD EPYC, Intel Xeon).", "rev-vdW-DF2 force constants of an adsorbate by finite differences in our DFT code (126 atoms): 1,390 s on 16 vCPUs (Intel Xeon)."]}